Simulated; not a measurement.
{"subject": "Segregation of B as an interstitial to the (113) twin boundary of TiSi2 (C54)", "series": ["Guests as interstitials at the (113) twin boundary of TiSi2 (C54), in which the guest changes", "B as an interstitial at the grain boundaries of TiSi2 (C54), in which the boundary changes"], "method": "Plane-wave PAW r²SCAN, at a cutoff of 360 eV, with no spin–orbit coupling, zero-point energy or entropy. The periodic cell has 144 sites and one guest for every 0.72 nm² of the boundary, 8.3 Å from its images. Its size is fixed, and its second boundary, whose atoms are held, is 14.3 Å away. The learned potential PET-MAD proposed forms at the boundary from 66 starts. r²SCAN relaxed 6 of those forms, mostly the likeliest to be lowest. The perfect crystal, in a cell of 96 sites, was searched likewise. Throughout, the perfect crystal included, the guest is an added atom. It may prefer another sort of site, which isn't compared here. A guest beside a vacancy wasn't tried, and a large one may lie lower there. Relaxations ran to 0.015 eV/Å, looser than the program's default, on 5 k-points with a Gaussian smearing of 0.25 eV. Each energy is a single point on 28 k-points, at a smearing of 0.15 eV, with a search for lower electronic states, extrapolated to no smearing. In those the program solves a few k-points and interpolates to the rest, which isn't its default, and the search's trials take a coarser mesh. The other cells' meshes are about as dense. The other methods are such single points on r²SCAN's lowest structures, scaled to their own volume of TiSi2: PBEsol (330 eV, lengths × 0.996) and RPBE (330 eV, lengths × 1.0114). Neighbours are an element's atoms up to 1.25 times as far as its nearest. A Bader charge is left out where the program warned that the basins are ill-defined. A segregation energy is a form's energy less that of the guest's lowest form in the perfect crystal, so a negative one means that the boundary binds it. Whether the guest would dissolve or precipitate isn't tested.", "known_errors": "In our tests on 6 cases in conducting compounds, twice the area moved the lowest segregation energy by 0.03 eV on average (3% of the mean size, and at most 0.05 eV), and the change in the work of separation by 0.02 eV on average (2% of the mean size, and at most 0.03 eV). Harder searches on other potentials found a form over 0.05 eV lower, in the bulk or at the boundary, in 1 of 20 random cases, and on the faces in 1 of 20. The wider cells were of NiAl, RuAl and TiN, the searches were in those, ZrN and TaN, and neither had a silicide or an antisite. An added guest in a conducting compound has many forms. ", "lab_check": "Too few measurements could be compared to pass or fail our segregation energies in conducting compounds. Against the only one, a loosely measured free energy in NiAl, r²SCAN bound the guest too strongly, by 438% of the measured size.", "clean_boundary": {"method": "r²SCAN", "crystal": "C54", "disorientation_deg": 68.98, "energy_J_m2": 1.369, "excess_volume_A": 0.21, "work_of_separation_J_m2": 2.84, "roomiest_hole_radius_A": 2.13, "roomiest_hole_radius_in_the_bulk_A": 1.74, "repeat_in_coincidence_cells": 1, "found_by": "A search of 7,218 trials on interatomic potentials, ranked by the learned PET-MAD, varied the grains' slide, the boundary's number of atoms and its repeat, at the crystal's composition. r²SCAN relaxed the lowest candidates, and this is the lowest of those that ended soundly, or the simplest that ties with it. Another form lies within 3% of its energy."}, "in_the_perfect_crystal": [{"form": "interstitial", "r²SCAN": {"nearest_site_of_the_clean_cell_A": 1.68, "guest_to_neighbours_A": {"Si": [2.0, 2.0, 2.03, 2.03], "Ti": [2.49, 2.49, 2.62, 2.62, 3.06]}, "guest_Voronoi_volume_A3": 9.4, "largest_move_of_the_host_A": 0.32, "guest_Bader_charge_e": -2.35}}], "at_the_boundary": [{"form": "interstitial, 1.1 Å from the plane", "such_places_per_nm2": 2.79, "r²SCAN": {"nearest_site_of_the_clean_cell_A": 1.64, "guest_to_neighbours_A": {"Si": [2.0, 2.08, 2.1], "Ti": [2.4, 2.45, 2.46, 2.5, 2.94]}, "guest_Voronoi_volume_A3": 10.5, "largest_move_of_the_host_A": 0.36, "guest_Bader_charge_e": -1.93, "segregation_energy_eV": -0.74}}, {"form": "interstitial, 0.6 Å from the plane", "such_places_per_nm2": 2.79, "r²SCAN": {"nearest_site_of_the_clean_cell_A": 2.02, "guest_to_neighbours_A": {"Si": [2.03, 2.08, 2.22, 2.3], "Ti": [2.17, 2.24, 2.31]}, "guest_Voronoi_volume_A3": 9.9, "largest_move_of_the_host_A": 0.16, "guest_Bader_charge_e": -1.77, "segregation_energy_eV": -0.52}}, {"form": "interstitial, 3.1 Å from the plane", "such_places_per_nm2": 2.79, "r²SCAN": {"nearest_site_of_the_clean_cell_A": 1.72, "guest_to_neighbours_A": {"Si": [2.01, 2.03, 2.06, 2.14], "Ti": [2.39, 2.44, 2.48, 2.67]}, "guest_Voronoi_volume_A3": 9.5, "largest_move_of_the_host_A": 0.38, "guest_Bader_charge_e": -2.22, "segregation_energy_eV": -0.48}}, {"form": "interstitial, 0.7 Å from the plane", "such_places_per_nm2": 2.79, "r²SCAN": {"nearest_site_of_the_clean_cell_A": 1.72, "guest_to_neighbours_A": {"Si": [2.0, 2.07, 2.08, 2.12], "Ti": [2.45, 2.5, 2.68]}, "guest_Voronoi_volume_A3": 10.5, "largest_move_of_the_host_A": 0.99, "guest_Bader_charge_e": -1.98, "segregation_energy_eV": -0.42}}, {"form": "interstitial, 3.2 Å from the plane", "such_places_per_nm2": 2.79, "r²SCAN": {"nearest_site_of_the_clean_cell_A": 1.65, "guest_to_neighbours_A": {"Si": [1.99, 2.02, 2.05, 2.06], "Ti": [2.42, 2.45, 2.53, 2.59]}, "guest_Voronoi_volume_A3": 9.3, "largest_move_of_the_host_A": 0.42, "guest_Bader_charge_e": -2.31, "segregation_energy_eV": -0.24}}, {"form": "interstitial, 1.6 Å from the plane", "such_places_per_nm2": 2.79, "r²SCAN": {"nearest_site_of_the_clean_cell_A": 1.57, "guest_to_neighbours_A": {"Si": [1.98, 1.99, 2.03, 2.07], "Ti": [2.46, 2.55, 2.57, 2.75]}, "guest_Voronoi_volume_A3": 9.6, "largest_move_of_the_host_A": 0.48, "segregation_energy_eV": -0.21}}], "lowest_form": {"segregation_energy_eV": {"r²SCAN": -0.74, "PBEsol": -0.84, "RPBE": -0.72}, "agreement": "The methods agree on the sign. In r²SCAN, PBEsol and RPBE the boundary binds the guest. They span 0.12 eV, or 14% of the largest."}, "cohesion": {"method": "The cell is parted at a weak cut, though not the weakest, by 13 Å of vacuum, with a dipole correction, and relaxed. The change in the work of separation is the guest's energy on the faces less that in its lowest form at the boundary (Rice and Wang's measure), so a positive one strengthens it and a negative one embrittles it. This is ideal brittle parting, with no plasticity, and it matters only as far as the guest gathers there. r²SCAN relaxed 4 of the potential's forms on the faces.", "lab_check": "Too few measurements could be compared to pass or fail our changes to cohesion in conducting compounds. r²SCAN had the right sign for 0 of 2 guests that mechanical tests find to strengthen NiAl's boundaries, or for 2 of 2 with the guest left where the cut finds it. No other compound was checked.", "doubts": ["Some of these results are doubtful; see the notes after them."], "with_the_guest_in_its_lowest_form_on_or_just_under_either_face": {"form": "added, 0.7 Å beneath the outermost plane of a face that ends in Si, though open to the vacuum", "r²SCAN": {"guest_to_neighbours_A": {"Si": [1.98, 1.99, 1.99], "Ti": [2.32, 2.48, 2.52]}, "largest_move_of_the_host_A": 1.11, "guest_Bader_charge_e": -2.3, "change_in_work_function_eV": -0.07, "segregation_energy_eV": -1.29}, "change_in_work_of_separation_eV_per_guest": {"r²SCAN": -0.55, "PBEsol": -0.45, "RPBE": -0.52}, "at_this_coverage": {"r²SCAN": {"J_m2": -0.12, "percent_of_the_clean_work": -4.3}}, "agreement": "The methods agree on the sign. In r²SCAN, PBEsol and RPBE it lowers the work of this parting, which may not be the easiest. They span 0.10 eV, or 18% of the largest."}, "with_the_guest_left_where_that_cut_finds_it": "That cut misses the guest, which stays 1.2 Å under a face.", "notes_on_the_results": {"doubts": ["A form that counts on the faces moves three or more of the host's atoms by over 0.6 Å in this narrow cell, so its energy may depend on the coverage. ", "So its faces are metastable, and the value of a guest that disturbs them is unsure by up to about 0.5 eV."]}}, "structure": {"about": "The lowest form at the boundary, relaxed in r²SCAN, in Å, from the guest outwards. The boundary is normal to z.", "cell": [[9.515, 0.0, 0.0], [3.6, 7.522, 0.0], [0.0, 0.0, 28.52]], "atoms": "B 0.00 0.00 0.00; Si -1.36 1.15 -0.90; Si 1.24 0.07 -1.68; Si 0.09 -2.05 -0.48; Ti 1.06 2.16 -0.10; Ti 2.23 -0.79 0.62; Ti 0.00 0.42 2.42; Ti -2.31 -0.78 0.59; Si -0.14 -2.03 1.78; Ti -1.25 -1.14 -2.40; Si -2.36 1.41 1.90; Si 2.39 1.39 1.94; Si -1.26 3.26 0.61; Si 1.17 2.32 -2.63; Si -1.25 1.20 -3.39; Si 3.63 0.98 -0.67; Si 2.33 -2.94 -1.04; Si -2.43 -2.97 -1.00; Si -3.67 0.05 -1.59; Si -2.37 -0.79 3.22; Ti -1.22 3.45 -1.84; Si 2.38 -0.79 3.25; Si 1.17 -2.33 -3.21; Ti -3.65 2.25 -0.10; Ti 1.13 0.04 -4.17; Si 2.30 -3.08 2.08; Ti 3.50 -1.15 -2.43; Si -2.45 -3.07 2.08; Si -0.06 -1.86 4.15; Si 1.20 2.19 3.87; Ti -1.10 3.33 3.07; Si 3.48 3.13 0.63; Si -1.19 1.01 4.62; Si 3.49 1.21 -3.36; Si -3.59 2.32 -2.65; Si -4.64 -1.86 -0.50; Si -1.22 -1.09 -4.96; Ti 3.53 3.38 -1.84; Si -3.57 -2.31 -3.21; Ti 4.75 0.48 2.42; Si -1.29 -3.39 -3.96; Ti -3.62 0.05 -4.16; Ti 1.20 -0.08 5.42; Si -4.95 -1.95 1.76; Ti -0.05 2.97 -4.77; Si -3.53 2.18 3.88; Ti 3.65 3.29 3.11; Si 3.56 1.00 4.62; Ti 2.35 -2.98 4.78; Ti -2.41 -2.97 4.78; Si 3.54 -1.09 -4.97; Si 1.08 -2.21 -5.73; Si 2.36 1.80 -5.53; Si -2.41 1.81 -5.55; Si -0.09 0.71 -6.30; Si -1.20 -1.24 6.24; Ti -3.55 -0.08 5.41; Si -4.81 -1.84 4.14; Si -1.15 3.36 5.61; Si 1.16 2.27 6.38; Si -3.68 -2.20 -5.73; Si 3.56 -1.24 6.24; Ti 4.71 2.96 -4.77; Ti -1.20 1.13 7.16; Si 1.14 -2.35 6.96; Ti -1.28 -3.36 -6.51; Si 3.61 3.36 5.62; Ti 2.31 -0.46 -7.10; Ti -2.44 -0.46 -7.10; Si -3.60 2.27 6.39; Si 4.67 0.70 -6.30; Si -0.03 3.02 -7.31; Si -6.06 -3.40 -3.98; Si -0.05 -1.60 -7.88; Si 1.20 -0.03 7.96; Ti 3.56 1.13 7.17; Si -3.62 -2.34 6.96; Si 2.30 1.90 -8.02; Ti -1.22 -3.49 7.75; Si -2.45 1.90 -8.03; Si -3.56 -0.03 7.96; Ti -0.09 0.74 -8.84; Si -1.25 -1.13 8.74; Si 0.03 2.89 8.54; Si 4.73 3.01 -7.31; Si 2.26 -2.70 -8.66; Si -4.81 -1.60 -7.88; Si -2.49 -2.70 -8.66; Si 3.51 -1.13 8.74; Ti -6.03 -3.36 -6.52; Si 2.33 1.77 9.29; Si -2.42 1.77 9.29; Ti 1.16 -2.28 9.50; Si 2.30 -0.35 -9.64; Si -2.45 -0.34 -9.64; Ti 4.66 0.74 -8.85; Ti -0.02 0.64 10.11; Si 4.79 2.89 8.54; Ti -1.24 3.64 -9.48; Ti -5.97 -3.49 7.75; Ti -3.60 -2.28 9.50; Si -0.10 -1.53 -10.39; Si 1.17 2.50 -10.14; Ti 3.52 3.63 -9.48; Si -1.19 -3.44 10.29; Ti 4.73 0.64 10.11; Si -2.38 -0.53 10.92; Si 2.38 -0.53 10.92; Si -1.27 1.45 -11.02; Si -0.05 3.00 11.05; Si -4.86 -1.52 -10.39; Si 3.48 1.45 -11.02; Ti 2.22 -2.66 -11.19; Si -0.07 -1.63 11.63; Ti -2.53 -2.66 -11.19; Ti 1.11 0.19 -11.83; Si 5.92 2.50 -10.14; Ti 2.38 1.82 11.82; Ti -2.38 1.82 11.83; Si -5.95 -3.44 10.29; Ti -3.64 0.19 -11.83; Si 4.71 3.00 11.06; Si -1.29 -0.71 -12.35; Si -0.01 0.63 12.68; Si -4.83 -1.63 11.63; Si -1.21 3.70 -12.16; Si 3.47 -0.71 -12.35; Si 1.22 2.61 -12.53; Ti 2.33 -2.73 12.43; Ti -2.42 -2.73 12.43; Si 3.55 3.70 -12.16; Si 4.75 0.63 12.68; Si 2.23 -0.32 13.58; Si -1.23 3.63 13.22; Ti -1.23 1.49 -13.65; Si -2.53 -0.32 13.58; Si 1.02 2.56 13.73; Si 2.32 -2.51 -13.65; Si -2.44 -2.51 -13.65; Si 5.98 2.61 -12.53; Si 3.53 3.63 13.22; Ti 3.53 1.49 -13.65; Ti -0.02 -1.56 14.17; Ti -4.78 -1.56 14.17; Si 5.78 2.56 13.73"}, "run_times": ["relaxations with the learned potential PET-MAD, which propose the guest's sites, 3 runs (96 to 144 atoms): 104 to 597 s each on 16 vCPUs (AMD EPYC).", "r²SCAN relaxation, 21 runs (96 to 145 atoms): 70 to 767 s each on 8 vCPUs (AMD EPYC, Intel Xeon).", "r²SCAN single point, with a search for lower electronic states, in the DFT code, 2 runs (96 to 97 atoms): 284 to 350 s each on 8 vCPUs (AMD EPYC).", "PBEsol stresses of the perfect crystal, for its lattice, in the DFT code (6 atoms): 76 s on 16 vCPUs (AMD EPYC).", "PBEsol single point, with a search for lower electronic states, in the DFT code, 2 runs (96 to 97 atoms): 130 to 220 s each on 8 vCPUs (AMD EPYC).", "RPBE stresses of the perfect crystal, for its lattice, in the DFT code (6 atoms): 59 s on 16 vCPUs (AMD EPYC).", "RPBE single point, with a search for lower electronic states, in the DFT code, 2 runs (96 to 97 atoms): 139 to 164 s each on 8 vCPUs (AMD EPYC, Intel Xeon).", "r²SCAN single point, with a search for lower electronic states, in the DFT code, 4 runs (144 to 145 atoms): 31 to 62 s each on one H200.", "r²SCAN single point, with a search for lower electronic states, in the DFT code, 6 runs (145 atoms): 398 to 644 s each on 16 vCPUs (AMD EPYC, Intel Xeon).", "PBEsol single point, with a search for lower electronic states, in the DFT code, 4 runs (144 to 145 atoms): 20 to 26 s each on one H200.", "RPBE single point, with a search for lower electronic states, in the DFT code (145 atoms): 203 s on 16 vCPUs (Intel Xeon).", "RPBE single point, with a search for lower electronic states, in the DFT code, 4 runs (144 to 145 atoms): 18 to 30 s each on one H200.", "r²SCAN single point, with a search for lower electronic states, in the DFT code (144 atoms): 60 s on one H100.", "PBEsol single point, with a search for lower electronic states, in the DFT code (144 atoms): 24 s on one H100."]}